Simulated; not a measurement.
{"formula": "YbB6", "space_group": "Pm-3m", "property": "sound speeds, the Debye temperature, and rough estimates of the thermal conductivity", "method": {"name": "Christoffel's equation for sound, starting from the crystal as relaxed in rev-vdW-DF2", "program": "VASP 6.6.1", "run_in": "rev-vdW-DF2", "by_quantity": ["Debye temperature, longitudinal speed of sound, transverse speed of sound: rev-vdW-DF2, from the elastic constants"], "in_general": "The elastic constants, from strained cells in the ground state's own method, give the speeds and the Debye temperature. Cahill's model gives the conductivity of a glass, and Slack's formula a rough one for the crystal, with no scattering calculated and the anharmonicity guessed from Poisson's ratio. In our test on 51 measured crystals, with r²SCAN's elastic constants, Slack's was typically off by a factor of 2.6, either way. The ground state's own program gives the stresses. Our own scripts fit the elastic constants to them, and apply the published formulas."}, "structure": {"cell": {"a": 4.109}, "sites": [["Yb", "1a", 0, 0, 0], ["B", "6f", 0.1999, 0.5, 0.5]], "relaxed_in": "rev-vdW-DF2", "starting_structure": "a calculated one from the Materials Project"}, "values": {"longitudinal_sound_speed_of_a_polycrystal_in_km/s": 6.83, "shear_sound_speed_of_a_polycrystal_in_km/s": 3.78, "Debye_mean_of_the_sound_speeds_in_km/s": 3.82, "highest_sound_speed_in_any_direction_in_km/s": 8.86, "lowest_sound_speed_in_any_direction_in_km/s": 2.52, "acoustic_impedance_of_a_polycrystal_in_MRayl": 38.9, "Debye_temperature_from_the_elastic_constants_in_K": 529, "least_lattice_thermal_conductivity_at_300_K_by_Cahill's_model_in_W/(m_K)": 1.38, "lattice_thermal_conductivity_at_300_K_by_Slack's_formula_in_W/(m_K)": null}, "notes_on_the_results": {"notes": ["Sound, from the elastic constants by VASP's rev-vdW-DF2: in a polycrystal 6.83 km/s lengthwise and 3.78 in shear, from a bulk modulus of 157 GPa, a shear modulus of 81.3 GPa and a density of 5.69 g/cm³. Its acoustic impedance is 38.9 MRayl.", "The three waves' speeds in km/s are 8.86, 2.52 and 2.52 along a. Over all directions they range from 2.52 to 8.86.", "Debye temperature: 529 K, from a mean speed of 3.82 km/s, which is over the single crystal's directions and weights the slowest waves most.", "Cahill's model gives 1.38 W/(m K) at 300 K for the conductivity that its lattice would have as a glass, which is roughly the least that it could have.", "In rev-vdW-DF2 it is a metal, whose electrons carry and scatter heat, so Slack's estimate is left out."]}, "run_times": {"this_calculation": ["The learned potential PET-OMat, finite-difference Hessian to precondition DFT's relaxation, 2 runs (7 atoms): 11 to 13 s each on 4 vCPUs (Intel Xeon).", "VASP, rev-vdW-DF2 relaxation in a fixed cell for the elastic constants, 2 runs (7 atoms, 17×17×17 k-mesh, 4 steps): 9.2 to 11 min each on 16 vCPUs.", "Together these used 5.4 vCPU-hours."]}}